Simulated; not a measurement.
{"formula": "La2SnP", "space_group": "Cmcm", "property": "relaxed structure and formation energy", "method": {"name": "r²SCAN+rVV10", "program": "dft"}, "notes": ["A learned potential took the relaxation's first steps, and DFT finished it. No distortion of lower symmetry was looked for, except any that an order of spins or orbitals brings, so the crystal may be unstable against one.", "The values with spin–orbit coupling rest on a further run, with no atom moved. All the others leave it out.", "The hull is built from a list of measured and predicted phases of these elements, in the same method. Most of those were relaxed by a learned potential and then loosely by DFT, which in a few left the potential's cell as it was.", "The states at the Fermi level are averaged over about 0.1 eV.", "A label such as La1 counts that element's sites, in the structure's order.", "The formation energy is relative to double hcp La, grey Sn and black P (measured enthalpies usually start from red P or else from white P, which lies higher).", "Our list of phases has no other structure of this formula, so none was compared."], "values": {"formation_energy_eV_per_atom": -1.354, "energy_above_hull_meV_per_atom": 27, "cohesive_energy_eV_per_atom": 5.22, "band_gap_eV": 0.0, "states_at_fermi_level_per_eV_per_atom": 0.48, "unenhanced_sommerfeld_coefficient_mJ_per_K2_per_mol_of_atoms": 1.12, "density_g_per_cm3": 5.94, "volume_Å3_per_atom": 29.88, "magnetic_order": "none", "formation_energy_with_spin_orbit_eV_per_atom": -1.357, "band_gap_with_spin_orbit_eV": 0.0, "states_at_fermi_level_with_spin_orbit_per_eV_per_atom": 0.48, "dimensions_of_bonding": 3, "is_polar": false, "nearest_neighbours_Å": {"La–P": 2.87, "Sn–Sn": 2.97}, "neighbours": {"La1": "1 P at 2.87 Å and 6 Sn (4 at 3.22 and 2 at 3.56 Å)", "La2": "5 P (1 at 2.91 and 4 at 3.14 Å) and 1 Sn at 3.62 Å [LaP₅ square pyramid]", "Sn": "2 Sn at 2.97 Å and 7 La (4 at 3.22, 2 at 3.56 and 1 at 3.62 Å)", "P": "6 La (1 at 2.87, 1 at 2.91 and 4 at 3.14 Å) [PLa₆ octahedron]"}, "lowest_mixture_of_other_formulas": [{"formula": "LaP", "space_group": "Fm-3m", "share_of_atoms": 0.5, "formation_energy_eV_per_atom": -1.819, "structure_is_from": "the Materials Project"}, {"formula": "LaSn", "space_group": "Cmcm", "share_of_atoms": 0.5, "formation_energy_eV_per_atom": -0.943, "structure_is_from": "the Materials Project"}], "energy_above_that_mixture_meV_per_atom": 27}, "structure": {"cell": {"a": 4.523, "b": 24.31, "c": 4.348}, "sites": [["La", "4c", 0, 0.0716, 0.25], ["La", "4c", 0, 0.3095, 0.25], ["Sn", "4c", 0, 0.4584, 0.25], ["P", "4c", 0, 0.1898, 0.25]], "relaxed_in": "r²SCAN+rVV10", "before_relaxation": {"source": "a calculated one from the Alexandria database", "space_group": "Cmcm", "cell": {"a": 4.522, "b": 24.375, "c": 4.367}, "sites": [["La", "4c", 0, 0.0721, 0.25], ["La", "4c", 0, 0.309, 0.25], ["Sn", "4c", 0, 0.4581, 0.25], ["P", "4c", 0, 0.1899, 0.25]]}}, "notes_on_the_results": {"notes": ["Through its 1 P, La1 shares corners with 5 La (La–P–La 90 to 180°). Through its 5 P, La2 shares edges with 8 La, and corners with 9 La (La–P–La 90 to 180°). That count leaves out Sn.", "No lower state came from starting with parallel or opposed spins."], "on_the_method": {"known_error": "On compounds with a large volume per atom in our tests, it missed measured formation enthalpies by 0.06 eV per atom and volumes by 1.7% on average. Its competing phases and elements may have used any of our builds. Put on one zero, their energies agreed within 0.13 meV per atom in nine of ten, but about one magnetic run in fifty ended in another state."}}, "run_times": {"relaxation_and_ground_state": ["The learned potential PET-MAD, first guess at the structure, which DFT may not use (8 atoms): 13 s on 4 vCPUs (AMD EPYC).", "r²SCAN+rVV10 single point, 9 runs (8 atoms): from 9 s (128 k-points, light settings) to 24 s (128 k-points, spin-polarised, light settings) on 4 vCPUs (AMD EPYC), summing to 2.6 min.", "r²SCAN+rVV10 single point, 3 runs: from 11 s (8 atoms, 384 k-points) to 20 s (16 atoms, 98 k-points, spin-polarised, light settings) on 16 vCPUs (AMD EPYC), summing to 45 s.", "r²SCAN+rVV10 relaxation (8 atoms, 144 k-points, 6 steps): 9 s on 16 vCPUs (AMD EPYC).", "r²SCAN+rVV10 single point with band energies (8 atoms, 243 k-points, bands at 177 k-points): 9 s on 16 vCPUs (AMD EPYC).", "r²SCAN+rVV10 single point with density of states (8 atoms, 100 k-points, 800-point k-mesh for the density of states): 8 s on 16 vCPUs (AMD EPYC).", "r²SCAN+rVV10+SOC single point with density of states (8 atoms, 100 k-points, 800-point k-mesh for the density of states): 30 s on 16 vCPUs (AMD EPYC).", "Together these used 38 vCPU-minutes."]}}